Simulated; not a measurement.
{"series": "Capture at the (+1/0) level of defects on a site of Te in zinc-blende CdTe", "what_changes": "the atom that is put in", "about": "These values are gathered from the members' own records, and the series may have further members that aren't given here. A pair of members is compared in the methods that have both. The methods disagree on it if two put it in opposite orders, each by more than any stated margin, and it's otherwise too close to tell if one is within that margin. Signs are counted likewise. A percentage is null where the mean size is within the margin. Agreement between methods doesn't show that they're right.", "quantities": [{"quantity": "the level above the valence band, in eV", "methods_and_checks": ["DFT, in supercells of 120 to 224 sites, with the screened hybrid HSE06, r²SCAN with 1/ε∞ of exact exchange (DD-r²SCAN), the middle-range hybrid HISS and plain r²SCAN. Each has its own band edges and its own curves, along the line between the two charges' minima. A small v is a vacancy. HSE06's levels passed their lab check, missing 55 measured ones, mostly in Si, Ge and GaN, by 0.13 eV on average (10% of the gap), while HISS's and r²SCAN's failed it. HSE06's differences within a host missed by 0.14 eV, nearly their own mean size, its only three in oxides were about 0.4 eV too shallow, and no gate oxide or silicon nitride was checked."], "members": [{"member": "v_Te", "note": "+1 is never the stable charge. Its own record has further notes.", "HSE06": 0.62, "DD-r²SCAN": 0.72, "HISS": 0.9, "r²SCAN": 0.27}, {"member": "Cd_Te", "note": "Its own record has further notes.", "HSE06": 1.16, "DD-r²SCAN": 1.22, "HISS": 1.42, "r²SCAN": 0.74}], "agreement": {"margin": 0.03, "all methods": {"on_each_member's_sign": {"agree": 2, "disagree": 0}, "on_each_pair's_order": {"agree": 1, "disagree": 0}}, "DD-r²SCAN against HSE06": {"on_each_member's_sign": {"agree": 2, "disagree": 0}, "on_each_pair's_order": {"agree": 1, "disagree": 0}, "mean_difference": 0.08, "mean_absolute_difference_as_percent_of_the_mean_size": 9.0, "mean_absolute_difference_in_changes_between_members_as_percent_of_their_mean_size": 7.4}, "HISS against HSE06": {"on_each_member's_sign": {"agree": 2, "disagree": 0}, "on_each_pair's_order": {"agree": 1, "disagree": 0}, "mean_difference": 0.27, "mean_absolute_difference_as_percent_of_the_mean_size": 30.3, "mean_absolute_difference_in_changes_between_members_as_percent_of_their_mean_size": 3.7}, "r²SCAN against HSE06": {"on_each_member's_sign": {"agree": 2, "disagree": 0}, "on_each_pair's_order": {"agree": 1, "disagree": 0}, "mean_difference": -0.385, "mean_absolute_difference_as_percent_of_the_mean_size": 43.3, "mean_absolute_difference_in_changes_between_members_as_percent_of_their_mean_size": 13.0}}}, {"quantity": "the mean of the two charges' relaxation energies, in eV", "methods_and_checks": ["DFT, in supercells of 120 to 224 sites, with the screened hybrid HSE06, r²SCAN with 1/ε∞ of exact exchange (DD-r²SCAN), the middle-range hybrid HISS and plain r²SCAN. Each has its own band edges and its own curves, along the line between the two charges' minima. A small v is a vacancy. These missed their lab check: 20 in HSE06, mostly in GaN, were too large by 0.17 eV on average (53% of their mean), as an offset and not a factor, though changes within a host were good to 28%."], "members": [{"member": "v_Te", "note": "+1 is never the stable charge. Its own record has further notes. r²SCAN's rests on an extended curve.", "HSE06": 0.89, "DD-r²SCAN": 0.95, "HISS": 1.0, "r²SCAN": 0.84}, {"member": "Cd_Te", "note": "Its own record has further notes.", "HSE06": 0.71, "DD-r²SCAN": 0.73, "HISS": 0.76, "r²SCAN": 0.65}], "agreement": {"margin": 0.03, "all methods": {"on_each_member's_sign": {"agree": 2, "disagree": 0}, "on_each_pair's_order": {"agree": 1, "disagree": 0}}, "DD-r²SCAN against HSE06": {"on_each_member's_sign": {"agree": 2, "disagree": 0}, "on_each_pair's_order": {"agree": 1, "disagree": 0}, "mean_difference": 0.04, "mean_absolute_difference_as_percent_of_the_mean_size": 5.0, "mean_absolute_difference_in_changes_between_members_as_percent_of_their_mean_size": 22.2}, "HISS against HSE06": {"on_each_member's_sign": {"agree": 2, "disagree": 0}, "on_each_pair's_order": {"agree": 1, "disagree": 0}, "mean_difference": 0.08, "mean_absolute_difference_as_percent_of_the_mean_size": 10.0, "mean_absolute_difference_in_changes_between_members_as_percent_of_their_mean_size": 33.3}, "r²SCAN against HSE06": {"on_each_member's_sign": {"agree": 2, "disagree": 0}, "on_each_pair's_order": {"agree": 1, "disagree": 0}, "mean_difference": -0.055, "mean_absolute_difference_as_percent_of_the_mean_size": 6.9, "mean_absolute_difference_in_changes_between_members_as_percent_of_their_mean_size": 5.6}}}, {"quantity": "the classical barrier to capturing an electron, in eV, where the level is in the gap and the curves give one under 2.5", "methods_and_checks": ["DFT, in supercells of 120 to 224 sites, with the screened hybrid HSE06, r²SCAN with 1/ε∞ of exact exchange (DD-r²SCAN), the middle-range hybrid HISS and plain r²SCAN. Each has its own band edges and its own curves, along the line between the two charges' minima. A small v is a vacancy. These missed their lab check: half of 16 in HSE06 were 0.12 to 2.3 eV where the measured activation energy is under 0.09, so a high one doesn't show that the real capture is slow."], "members": [{"member": "v_Te", "note": "+1 is never the stable charge. Its own record has further notes.", "HSE06": 0.05, "DD-r²SCAN": 0.03, "HISS": 0.05, "r²SCAN": 0.05}, {"member": "Cd_Te", "note": "Its own record has further notes.", "DD-r²SCAN": 0.05}]}, {"quantity": "the classical barrier to capturing a hole, in eV, where the level is in the gap and the curves give one under 2.5", "methods_and_checks": ["DFT, in supercells of 120 to 224 sites, with the screened hybrid HSE06, r²SCAN with 1/ε∞ of exact exchange (DD-r²SCAN), the middle-range hybrid HISS and plain r²SCAN. Each has its own band edges and its own curves, along the line between the two charges' minima. A small v is a vacancy. These missed their lab check: half of 16 in HSE06 were 0.12 to 2.3 eV where the measured activation energy is under 0.09, so a high one doesn't show that the real capture is slow."], "members": [{"member": "v_Te", "note": "+1 is never the stable charge. Its own record has further notes. DD-r²SCAN's, HISS's and r²SCAN's rest on an extended curve.", "HSE06": 0.0, "DD-r²SCAN": 0.01, "HISS": 0.01, "r²SCAN": 0.07}, {"member": "Cd_Te", "note": "Its own record has further notes. r²SCAN's rests on an extended curve.", "r²SCAN": 0.07}]}]}